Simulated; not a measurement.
{"formula": "Sr2Bi3", "space_group": "Immm", "property": "electric field gradients and quadrupole couplings", "method": {"name": "r²SCAN+rVV10", "program": "dft", "known_error": "In our tests on 74 crystals, 83 quadrupole couplings of various elements lay typically 10% from the measured ones, and within 25% four times in five, though small ones can be far off."}, "notes": ["The gradients are for atoms at rest. Vzz is the tensor's principal value of largest size. A coupling is the size of eQVzz/h, for the isotope's tabulated quadrupole moment Q (Stone, IAEA, INDC(NDS)-0833, 2021, and for Bi arXiv:2503.19488). A site's number counts its element's sites in the structure's order. The gradients are calculated with harder PAW data than usual, which can change the gradients at elements other than Bi by about a tenth.", "Spin–orbit coupling is left out, which can move the gradients at and beside Bi. In our tests it moved some heavy elements' by next to nothing, and Bi's in Bi₂Se₃ by over half."], "caution": "Some of these results are doubtful; see the notes after them.", "values": {"sites": {"Sr": {"Vzz_1e21_V_per_m2": 1.9, "asymmetry": 0.21, "isotope": "87Sr", "quadrupole_coupling_size_MHz": 14.0, "highest_NQR_line_MHz": 2.33}, "Bi1": {"Vzz_1e21_V_per_m2": -116, "asymmetry": 0.53, "Vzz_axis": "along c", "isotope": "209Bi", "quadrupole_coupling_size_MHz": 1187, "highest_NQR_line_MHz": 193}, "Bi2": {"Vzz_1e21_V_per_m2": -73.8, "asymmetry": 0.88, "Vzz_axis": "along c", "isotope": "209Bi", "quadrupole_coupling_size_MHz": 753, "highest_NQR_line_MHz": 117}}}, "structure": {"cell": {"a": 4.574, "b": 7.99, "c": 9.587}, "sites": [["Sr", "4i", 0, 0, 0.2754], ["Bi", "2b", 0, 0.5, 0.5], ["Bi", "4g", 0, 0.2976, 0]], "relaxed_in": "r²SCAN+rVV10", "starting_structure": "a calculated one from the Alexandria database"}, "ground_state": {"method": "r²SCAN+rVV10", "program": "dft", "energy_above_hull_meV_per_atom": 9, "magnetic_order": "none"}, "notes_on_the_results": {"notes": ["By Löwdin's projections, Bi1's p orbital along the axis of Vzz holds 1.45 electrons, and the two across it 0.92 each on average; Bi2's p orbital along the axis of Vzz holds 1.44 electrons, and the two across it 1.07 each on average. These counts move charge from anions to cations, so they compare only between sites with like neighbours, and to about 0.03 electron. In our tests such counts followed large changes of a gradient, but not always those of about 10%.", "At Sr, a coarser mesh of k-points may change the gradient by up to a quarter, or by 0.04 × 10²¹ V/m² where it is small.", "Where the asymmetry is near 1, Vzz's sign and axis say little.", "The remaining notes are on the crystal's structure and ground state.", "The crystal lies 9 meV per atom above another structure of this formula, a measured one (COD 4002360) in space group Pnna."]}, "run_times": {"this_property": ["r²SCAN+rVV10 single point with electric field gradients, 2 runs (5 atoms, 800 eV cutoff): 17 s (1,152 k-points) and 21 s (2,400 k-points) on 16 vCPUs (AMD EPYC).", "r²SCAN+rVV10 single point (5 atoms, 540 k-points): 17 s on 4 vCPUs (AMD EPYC).", "Together these used 11 vCPU-minutes."]}}